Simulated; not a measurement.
{"fragment": "H", "formula": "H", "covered_by": "(CH3)3CN*, 5 in the cell, or 3.0 a nm²", "face": "Mo(321)", "about": "Part of a network of reactions for the thermal atomic layer deposition of Mo on itself. The slab was cut from the crystal at rev-vdW-DF2's lattice (a = 3.149 Å), and is 8.2 Å thick, with its lowest 45% of atoms held. It has narrow (110) terraces, between close-packed steps. In rev-vdW-DF2's tests of this slab with Cl, CO and an adatom, a finer k-mesh than the energies' moved an energy of adsorption by up to 0.02 eV (0.9%), a wider cell (where the site was the same) by 0.010 eV (0.5%), and more held layers by 0.007 eV (0.4%), where the percentages are of those energies' mean size.", "method": "Plane-wave PAW DFT in our DFT code. rev-vdW-DF2 made the structures and vibrations, from starts that learned potentials proposed, and r²SCAN+rVV10, optB88-vdW and RPBE are single points on those structures. optB88-vdW is close kin to rev-vdW-DF2, so their agreement shows little. RPBE has no dispersion, so it binds large fragments too weakly, to the slab and to each other. A star marks what is adsorbed. Energies are electronic, with no zero-point energy unless they say so. PET-MAD ran with D3 dispersion. The slab is Mo99, with its lowest 45 atoms held, in a cell of 1.67 nm² by 27.5 Å, with a dipole correction. Its k-mesh is 2×2 shifted for structures and 2×2 shifted for energies, which are extrapolated from a Gaussian smearing of 0.2 eV. Each energy had a search for lower electronic states. rev-vdW-DF2's also tested for a magnet, and the other methods have spin only where it found one. In a bond or a structure the slab's atoms are marked (s) and the layer's (l), and z is from the slab's highest atom under the layer alone. Atoms count as bonded within 1.22 times the sum of their covalent radii plus 0.1 Å, and hollows of different stacking aren't told apart. Wavenumbers are with the slab held still, so by the reduced mass the stretch of a bond to one of its atoms is too low, by up to about half where that atom is much the lighter. The layer is held still too, so the stretch of a heavy atom's bond to one of its light atoms can be several times too low. The layer's copies are spectators, and whatever the equation names is added to them. Every structure has that same count, which stay whole on the slab but are arranged anew, and its energy is taken against the layer alone, as its own search arranged it, which needn't be the lowest way. What is added can squeeze the spectators into the rest of a small cell, which can cost more than on a wide face at this coverage. Only a metal atom that is added, bare or in a complex, may bond to spectators, and not if one of its ligands is their like. Any other bond to one counts as another species, and so as another step. Whether such a layer would form, or last at a process's temperature, isn't tested here.", "the_layer_alone_in_rev-vdW-DF2": {"copies_by_their_bonds": {"N to 3 Mo": 4, "N to 2 Mo": 1}}, "known_errors": ["Against 9 binding energies of H, O and small molecules on Ru, Rh and Ir, derived from measurements, the mean absolute error was 0.33 eV (29% of the mean size) in rev-vdW-DF2, 0.49 (43%) in r²SCAN+rVV10, 0.33 (29%) in optB88-vdW and 0.29 (25%) in RPBE. In rev-vdW-DF2, all of them were too strong. RPBE's error is mostly that of NH₃ and two alkanes, which it binds too weakly or not at all. In rev-vdW-DF2, 7 differences between them of over 0.2 eV (0.61 on average) were 25% off, and 100% had the right sign. So rev-vdW-DF2 missed our pass mark (0.2 eV and 25%, with differences under 50% off and 85% right in sign). Trends between faces are barely tested. No measured case had a halogen, a precursor or a large ligand, or was on Mo or a compound.", "That check is of clean faces. Among spectators only two values were checked, water's binding among O on Ru and CO's barrier to burning among O on Rh (with 0.44 of a layer, against the measured 0.5), and the mean absolute error was 0.18 eV (20% of the mean size) in rev-vdW-DF2, 0.33 (37%) in r²SCAN+rVV10, 0.18 (21%) in optB88-vdW and 0.27 (30%) in RPBE. These are too few for a pass.", "A lower arrangement may exist. A fragment that is no step's reactant has seldom had such a start.", "Of 161 random states and tops on covered faces, a search twice as long from another seed found one lower by over 0.1 eV for 29 (18%), by 1.12 eV at most, and only a higher one for 25. It found one for 1 of the 2 that had none.", "In 14 random cases with no spin in the narrower cells, VASP's r²SCAN+rVV10 gave the saddles' heights over their two ends within 0.008 eV of this program's on average (1.0% of their mean size), and 0.04 eV at worst."], "search": "The learned potential PET-MAD relaxed 65 starts, and then 32 changes to the lowest. Some were set aside, as a spectator broke up (7 starts); it bonded to a spectator (1 start). Another learned potential relaxed the lowest again. DFT relaxed 4 of the proposed structures.", "reaction": "0.5 H2(g) → H*", "its_energy_eV": {"covered": {"rev-vdW-DF2": -0.86, "r²SCAN+rVV10": -0.98, "optB88-vdW": -0.84, "RPBE": -0.72, "range": "0.26 eV, 31% of their mean size (0.14 eV without RPBE)", "signs": "agree"}, "clean": {"rev-vdW-DF2": -0.77, "r²SCAN+rVV10": -0.9, "optB88-vdW": -0.75, "RPBE": -0.69}}, "rise_from_the_clean_face_eV": {"rev-vdW-DF2": -0.09, "r²SCAN+rVV10": -0.09, "optB88-vdW": -0.09, "RPBE": -0.04, "range": "0.05 eV, of values near zero (0.00 eV without RPBE)", "signs": "agree"}, "in_rev-vdW-DF2": {"bonded": "H to 2 Mo", "bonded_on_the_clean_face": "H to 2 Mo", "bonds_to_the_slab_Å": {"H1–Mo(s)": [1.89, 1.89]}, "bader_charge_e": -0.44, "work_function_eV": {"the_layer_alone": 3.45, "with_it": 3.49}, "wavenumbers_cm-1": "447 1184 1357", "to_the_nearest_spectators_Å": ["H1–H(l) 2.33", "H1–H(l) 2.47", "H1–H(l) 2.58"], "structure_Å": "H1 0.00 0.00 1.24; Mo(s) 1.27 0.33 -0.12; Mo(s) -1.05 -1.00 0.03; H(l) -0.47 -0.71 3.41; H(l) 0.95 -2.05 2.26; H(l) -1.58 2.01 1.58"}, "notes": ["Some of the clean face's values are from a cell of another width."], "run_times": ["a search for a fragment's layers with the learned potential PET-MAD (225 atoms): 6,111 s on 16 vCPUs (AMD EPYC).", "anneals by molecular dynamics, and relaxations with a learned potential, and not DFT (169 atoms): 160 s on one shared H100.", "relaxations with a learned potential, and not DFT, 2 runs (169 to 170 atoms): 2 to 4 s each on one shared H100.", "rev-vdW-DF2 relaxation of a slab in our DFT code, 9 runs (169 to 170 atoms): 235 to 780 s each on 16 vCPUs (AMD EPYC, Intel Xeon).", "rev-vdW-DF2 single point on a slab in our DFT code, with a search for lower electronic states, 3 runs (169 to 170 atoms): 89 to 1,796 s each on 16 vCPUs (AMD EPYC, Intel Xeon).", "a search for a fragment's poses with the learned potential PET-MAD (100 atoms): 100 s on 16 vCPUs (Intel Xeon).", "a search for a fragment's poses among spectators with the learned potential PET-MAD (170 atoms): 796 s on 16 vCPUs (AMD EPYC).", "r²SCAN+rVV10 single point on a slab in our DFT code, with a search for lower electronic states, 2 runs (169 to 170 atoms): 306 to 481 s each on 16 vCPUs (AMD EPYC, Intel Xeon).", "optB88-vdW single point on a slab in our DFT code, with a search for lower electronic states, 2 runs (169 to 170 atoms): 103 to 116 s each on 16 vCPUs (AMD EPYC).", "RPBE single point on a slab in our DFT code, with a search for lower electronic states, 2 runs (169 to 170 atoms): 59 to 87 s each on 16 vCPUs (AMD EPYC, Intel Xeon).", "rev-vdW-DF2 force constants of an adsorbate by finite differences in our DFT code (170 atoms): 211 s on 16 vCPUs (AMD EPYC)."]}